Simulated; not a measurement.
{"formula": "KCuZnS2", "space_group": "Cmme", "property": "band gap", "method": {"name": "HSE06, without phonons or spin–orbit coupling, but for the values that name the coupling", "program": "dft", "known_error": "In our tests on 80 compounds of Cu or Ag, HSE06 missed the measured gap by 0.35 eV on average, and was usually too narrow."}, "notes": ["Coordinates of k are in the reciprocal axes of the conventional cell."], "values": {"band_gap_eV": 3.33, "gap_type": "indirect", "valence_top_at": "zone-boundary point k = (0, 0, 0.5)", "conduction_bottom_at": "zone-boundary point k = (0, 1, 0)", "least_direct_gap_eV": 3.36, "least_direct_gap_at": "Γ", "band_gap_with_spin_orbit_eV": 3.32}, "structure": {"cell": {"a": 5.87, "b": 13.201, "c": 5.694}, "sites": [["K", "4g", 0, 0.25, 0.2426], ["Cu", "4c", 0, 0, 0], ["Zn", "4b", 0.25, 0, 0.5], ["S", "8m", 0, 0.1068, 0.7167]], "relaxed_in": "r²SCAN", "starting_structure": "a calculated one from the Alexandria database"}, "ground_state": {"method": "r²SCAN", "program": "dft", "energy_above_hull_meV_per_atom": 29, "band_gap_eV": 2.44, "magnetic_order": "none"}, "notes_on_the_results": {"notes": ["The gap with spin–orbit coupling is HSE06's, less the 0.01 eV that the coupling takes from the gap in r²SCAN on this structure."]}, "run_times": {"this_property": ["HSE06 single point with band energies (10 atoms, 48 k-points, bands at 2 k-points): 20 s on 16 vCPUs (Intel Xeon).", "r²SCAN+SOC single point with band energies (10 atoms, 48 k-points, with a search for the band edges over many further k-points): 13 s on 16 vCPUs (Intel Xeon).", "Together these used 8.8 vCPU-minutes.", "Of these, the runs added for a study of the band edges with spin–orbit coupling (methods run: r²SCAN+SOC) used 3.5 vCPU-minutes.", "A calculation may also rest on runs that weren't added for it."]}}